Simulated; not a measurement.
{"formula": "La2Sc3Ga4", "space_group": "P2_1/c", "property": "magnetic ground state among collinear orders", "method": {"name": "r²SCAN", "program": "dft", "known_error": "On metals with no moment on V to Ni or in an f shell in our tests, it told rightly whether a magnet has a net moment or is an antiferromagnet in 4 of 7, gave moments to 7 of 18 that have no magnetic order, and made weak magnets' moments several times too large. Its competing phases and elements may have used any of our builds. Put on one zero, their energies agreed within 0.13 meV per atom in nine of ten, but about one magnetic run in fifty ended in another state."}, "structure": {"cell": {"a": 7.789, "b": 7.713, "c": 7.479, "beta": 107.92}, "sites": [["La", "4e", 0.3075, 0.1734, 0.4264], ["Sc", "2a", 0, 0, 0], ["Sc", "4e", 0.2486, 0.6752, 0.2509], ["Ga", "4e", -0.0003, 0.119, 0.6261], ["Ga", "4e", 0.4183, 0.54, 0.6262]], "relaxed_in": "r²SCAN", "starting_structure": "a calculated one from the Alexandria database"}, "values": {"magnetic_order": "none", "kind_of_order_is_decided_in_this_method": true, "net_moment_μB_per_formula_unit": 0.0}, "ground_state": {"method": "r²SCAN", "program": "dft", "energy_above_hull_meV_per_atom": 0}, "notes_on_the_results": {"notes": ["No lower state came from starting with parallel or opposed spins."]}}